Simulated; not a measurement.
{"formula": "CaCoP", "space_group": "P2_13", "property": "magnetic ground state among collinear orders", "method": {"name": "r²SCAN", "program": "dft", "known_error": "On metals of V to Ni other than oxides and halides in our tests, it told rightly whether a magnet has a net moment or is an antiferromagnet in 82 of 96, made strong magnets' net moments 14% too large on average, and gave moments to 13 of 22 that have no magnetic order. Its competing phases and elements may have used any of our builds. Put on one zero, their energies agreed within 0.13 meV per atom in nine of ten, but about one magnetic run in fifty ended in another state."}, "notes": ["r²SCAN puts the magnetic metals Cr, Fe and Co too low in energy beside many of their compounds, so one that has been made can seem unstable, most of all where that element is among its competing phases."], "caution": "Some of these results are doubtful; see the notes after them.", "structure": {"cell": {"a": 5.927}, "sites": [["Ca", "4a", 0.1226, 0.1226, 0.1226], ["Co", "4a", 0.4092, 0.4092, 0.4092], ["P", "4a", 0.8375, 0.8375, 0.8375]], "relaxed_in": "r²SCAN", "starting_structure": "a calculated one from the Open Quantum Materials Database"}, "values": {"magnetic_order": "none", "kind_of_order_is_decided_in_this_method": true, "net_moment_μB_per_formula_unit": 0.0}, "ground_state": {"method": "r²SCAN", "program": "dft", "energy_above_hull_meV_per_atom": 111}, "notes_on_the_results": {"notes": ["Another structure of this formula, one from Alexandria in space group P4/nmm, lies 23 meV per atom below the crystal.", "No lower state came from starting with parallel or opposed spins."]}}